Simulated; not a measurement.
{"formula": "CsCu2Sc3Se6", "space_group": "C2/m", "property": "refractive index and optical absorption", "method": {"name": "r²SCAN by independent particles, moved to HSE06's gap, without excitons, local fields, phonons or spin–orbit coupling", "program": "dft", "known_error": "In our tests on 54 crystals with direct gaps over 1.2 eV, it missed the refractive index measured below the gap by 3% on average, while Abbe numbers were about a quarter too high, and absorption near the edge was often only half the measured."}, "notes": ["The onsets share the error of HSE06's gap. In our tests on 80 compounds of Cu or Ag, HSE06 missed the measured gap by 0.35 eV on average, and was usually too narrow.", "Coordinates of k are in the reciprocal axes of the conventional cell.", "The remaining notes are on the crystal's structure and ground state.", "r²SCAN puts Cu's and Ag's filled d levels too high, so such a compound's gap is typically 0.6 to 1.1 eV too narrow, and can close."], "caution": "Some of these results are doubtful; see the notes after them.", "values": {"refractive_index_at_long_wavelengths": 2.72, "electronic_permittivity": 7.4, "refractive_index_at_589_nm": 3.3, "refractive_index_at_589_nm_by_polarisation": {"nearly perpendicular to the bc plane": 3.16, "at 4° from c": 3.3, "along b": 3.44}, "birefringence_at_long_wavelengths": 0.106, "birefringence_at_589_nm": 0.279, "abbe_number": null, "onset_of_direct_absorption_at_1_per_μm_eV": 1.94, "onset_above_band_gap_eV": 0.47, "onset_of_direct_absorption_at_10_per_μm_eV": 2.41, "direct_absorption_at_589_nm_per_μm": 4.7, "efficiency_of_an_ideal_solar_cell_0.5_μm_thick_by_direct_absorption_percent": 17.6}, "structure": {"cell": {"a": 16.641, "b": 3.901, "c": 9.803, "beta": 113.16}, "sites": [["Cs", "2a", 0, 0, 0], ["Cu", "4i", 0.2848, 0, 0.0858], ["Sc", "2c", 0, 0, 0.5], ["Sc", "4i", 0.2857, 0, 0.3649], ["Se", "4i", 0.1433, 0, 0.433], ["Se", "4i", 0.2929, 0, 0.8469], ["Se", "4i", 0.4279, 0, 0.2965]], "relaxed_in": "r²SCAN", "starting_structure": "a calculated one, made by putting other elements into a structure from the Materials Project or the Crystallography Open Database and relaxing it with the learned potential PET-OMat"}, "ground_state": {"method": "r²SCAN", "program": "dft", "energy_above_hull_meV_per_atom": 0, "magnetic_order": "none"}, "notes_on_the_results": {"notes": ["Every transition is moved up by 0.71 eV, which makes the least direct gap 1.79 eV, as in HSE06. The band gap in HSE06 is 1.48 eV, and without phonons nothing is absorbed between the two.", "The transition across r²SCAN's least direct gap, at the zone-boundary point k = (1, 0, 0), is forbidden or nearly so: its Kane energy 2|p|²/m is under 0.01 eV. The first transition at that point whose mean Kane energy is 1 eV or more lies 0.63 eV higher.", "Some polarisation reaches 1 per μm at 1.89 eV, and at 2.15 eV all of them do, a spread of 0.25 eV. The first polarisation lies along b and the last at 23° from c, 90° apart.", "Up to 9 eV, the mean ε₂, smoothed by 0.1 eV, has peaks of 6.9 at 2.7 eV, 6.4 at 3.3 eV, 6.8 at 4.4 eV and 6.5 at 6.0 eV.", "Light of 589 nm lies above the direct gap, so the index there is the real part of a complex one, which we haven't tested and which can change fast with the wavelength. The mean index rises by 0.5123 from 656 to 486 nm, for an Abbe number of 4.5, which doesn't count, since the crystal absorbs at or near those wavelengths.", "Sunlight (AM1.5G) offers 29.9 mA/cm² above the band gap of 1.48 eV, of which a film 500 nm thick on a mirror, with no reflection at its front, absorbs 16.5 by direct transitions. With only the radiative loss of a perfect absorber with that gap, a film's efficiency would be 17.6%. With so indirect a gap a real film also absorbs with a phonon's help, as silicon does, and could be far more efficient."]}, "run_times": {"this_property": ["HSE06 single point with band energies (12 atoms, 60 k-points, bands at 4 k-points): 46 s on 16 vCPUs (AMD EPYC).", "r²SCAN single point with independent-particle optics (12 atoms, 108 k-points, 157 bands, k·p interpolation between the k-points): 2.6 min on 4 vCPUs (Intel Xeon).", "r²SCAN single point with independent-particle optics (12 atoms, 108 k-points, 1 k-point for the optics, 34 empty bands): 61 s on 4 vCPUs (Intel Xeon).", "Together these used 27 vCPU-minutes."]}}